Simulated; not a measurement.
{"formula": "BaTaN2", "space_group": "Cmce", "property": "refractive index and optical absorption", "method": {"name": "r²SCAN by independent particles, moved to HSE06's gap, without excitons, local fields, phonons or spin–orbit coupling", "program": "dft", "known_error": "In our tests on 54 crystals with direct gaps over 1.2 eV, it missed the refractive index measured below the gap by 3% on average, while Abbe numbers were about a quarter too high, and absorption near the edge was often only half the measured."}, "caution": "Some of these results are doubtful; see the notes after them.", "values": {"refractive_index_at_long_wavelengths": 4.11, "electronic_permittivity": 18.5, "refractive_index_at_589_nm": 1.89, "refractive_index_at_589_nm_by_polarisation": {"along a": 2.31, "along b": 2.45, "along c": 0.92}, "birefringence_at_long_wavelengths": 2.782, "birefringence_at_589_nm": 1.53, "abbe_number": null, "onset_of_direct_absorption_at_1_per_μm_eV": 0.57, "onset_above_band_gap_eV": 0.17, "onset_of_direct_absorption_at_10_per_μm_eV": 0.76, "direct_absorption_at_589_nm_per_μm": 22, "efficiency_of_an_ideal_solar_cell_0.5_μm_thick_by_direct_absorption_percent": 9.4}, "structure": {"cell": {"a": 5.975, "b": 12.8, "c": 7.865}, "sites": [["Ba", "8f", 0, 0.1689, 0.0823], ["Ta", "8f", 0, 0.0636, 0.6512], ["N", "8e", 0.25, 0.3598, 0.25], ["N", "8f", 0, 0.0952, 0.405]], "relaxed_in": "r²SCAN", "starting_structure": "a calculated one from the Open Quantum Materials Database"}, "ground_state": {"method": "r²SCAN", "program": "dft", "energy_above_hull_meV_per_atom": 82, "magnetic_order": "none"}, "notes_on_the_results": {"notes": ["Every transition is moved up by 0.30 eV, which makes the least direct gap 0.56 eV, as in HSE06. The band gap in HSE06 is 0.41 eV, and without phonons nothing is absorbed between the two.", "The transition across r²SCAN's least direct gap, at Γ, is weak: its Kane energy 2|p|²/m is 0.36 eV, as a mean over polarisations (1.1 along a, 0.00 along b and 0.00 along c). The first transition at that point whose mean Kane energy is 1 eV or more lies 2.30 eV higher.", "Some polarisation reaches 1 per μm at 0.56 eV, and at 0.77 eV all of them do, a spread of 0.21 eV. By axis, it is first reached at 0.56 eV along a, 0.77 eV along b and 0.69 eV along c.", "Up to 8 eV, the mean ε₂, smoothed by 0.1 eV, has peaks of 32 at 1.0 eV, 2.9 at 3.2 eV and 6.9 at 6.9 eV.", "Light of 589 nm lies above the direct gap, so the index there is the real part of a complex one, which we haven't tested and which can change fast with the wavelength. The mean index doesn't rise from 656 nm to 486, where it is 2.01 and 1.91, so it has no Abbe number.", "The mean indices, the absorption, its onsets and the efficiency are from n and k averaged over the three principal polarisations, whose permittivities are the eigenvalues of the complex tensor. The electronic permittivity is the mean of those eigenvalues in the static limit, and so needn't be the mean index squared. At 589 nm the three polarisations have indices of 0.92, 2.31 and 2.45, and coefficients 4πk/λ of 40, 13 and 13 per μm. Where the polarisations differ much, a real film or powder can be far from their mean, depending on its grains' size and orientation. Strong transitions at lower photon energies push at least one polarisation's ε₁ near or below zero there. Local fields and those transitions' lifetimes would move and weaken that resonance, so the values at this wavelength are only rough.", "Sunlight (AM1.5G) offers 66.9 mA/cm² above the band gap of 0.41 eV, of which a film 500 nm thick on a mirror, with no reflection at its front, absorbs 63.5 by direct transitions. With only the radiative loss of a perfect absorber with that gap, a film's efficiency would be 9.4%. That is as uncertain as the absorption near the edge.", "The shift exceeds the gap that it corrects, so the strength of the absorption near the edge is uncertain.", "The onsets share the error of HSE06's gap. In our tests on 27 semiconductors to which it gave under 1 eV, HSE06 missed the measured gap by 0.2 eV on average.", "The remaining notes are on the crystal's structure and ground state.", "In r²SCAN, a gap as narrow as this crystal's is often half the real one, or less."]}, "run_times": {"this_property": ["HSE06 single point with band energies, 5 runs (16 atoms, 90 k-points): from 30 s (bands at 8 k-points) to 46 s (bands at 14 k-points) on 16 vCPUs, summing to 3.1 min.", "HSE06 single point (16 atoms, 90 k-points): 21 s on 16 vCPUs (AMD EPYC).", "r²SCAN single point with independent-particle optics (16 atoms, 120 k-points, 60-point k-mesh for the optics, 166 bands, k·p interpolation between the k-points): 88 s on 4 vCPUs (AMD EPYC).", "r²SCAN single point with independent-particle optics (16 atoms, 120 k-points, 1 k-point for the optics, 60 empty bands): 27 s on 4 vCPUs (AMD EPYC).", "Together these used 63 vCPU-minutes."]}}